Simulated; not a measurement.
{"formula": "Gd3BiO3", "space_group": "C2/m", "property": "effective masses", "method": {"name": "r²SCAN without spin–orbit coupling or phonons, as the bare bands' conductivity masses, averaged over each edge's carriers at 300 K", "program": "The DFT code and BoltzTraP2 26.3.1", "known_error": "We have no test on magnets, whose masses depend strongly on the functional."}, "notes": ["A carrier's mass is the harmonic mean over directions.", "The distance to the next band is the least at one k-point, among the states within 0.1 eV of the edge.", "The masses are averaged over magnetic domains.", "Spin–orbit coupling on its heavy atoms can change the masses markedly.", "The moments are held in their order, which a real crystal may have lost at 300 K. Another order, even of nearly the same energy, can halve or double a heavy mass.", "The remaining notes are on the crystal's structure and ground state.", "The ground state's band edges weren't searched for again with spin–orbit coupling, so its gap with that may be too wide. The ground state's two gaps alone don't show whether spin–orbit coupling has inverted the bands.", "r²SCAN can choose the wrong magnetic order, or give one to a crystal that really has none."], "structure": {"cell": {"a": 13.318, "b": 3.953, "c": 11.896, "beta": 118.63}, "sites": [["Gd", "4i", 0.1212, 0, 0.4404], ["Gd", "4i", 0.1292, 0, 0.9025], ["Gd", "4i", 0.347, 0, 0.7952], ["Bi", "4i", 0.3799, 0, 0.3195], ["O", "4i", 0.0626, 0, 0.1958], ["O", "4i", 0.3104, 0, 0.5912], ["O", "4i", 0.339, 0, 0.9873]], "relaxed_in": "r²SCAN", "starting_structure": "a calculated one from the Materials Project"}, "values": {"electron_mass_mₑ": 2.6, "electron_masses_by_direction_mₑ": {"at 12° from c": 1.4, "along b": 4.0, "at 12° from the normal to the bc plane": 4.7}, "electron_density_of_states_mass_mₑ": 3.2, "effective_density_of_conduction_states_at_300_K_per_cm3": 1.5e+20, "distance_to_the_next_conduction_band_of_its_spin_eV": 0.03, "hole_mass_mₑ": 0.34, "hole_masses_by_direction_mₑ": {"along b": 0.12, "at 24° from the normal to the ab plane": 3.2, "at 24° from a": 8.8}, "hole_density_of_states_mass_mₑ": 1.6, "effective_density_of_valence_states_at_300_K_per_cm3": 5.2e+19, "distance_to_the_next_valence_band_of_its_spin_eV": 0.02}, "ground_state": {"method": "r²SCAN", "program": "dft", "energy_above_hull_meV_per_atom": 8, "magnetic_order": "antiferromagnetic"}, "notes_on_the_results": {"notes": ["The magnetic cell is twice as large as the crystal's primitive cell. That folds the bands, so the next band can be the same one, brought from another wavevector.", "The remaining notes are on the crystal's structure and ground state.", "At its size, the gap in r²SCAN is typically 20 to 40% too narrow, by our tests, and can be under half the real one."]}, "run_times": {"this_property": ["r²SCAN single point with band energies, 6 runs (28 atoms, 80 k-points, spin-polarised): from 2.6 min (bands at 2 k-points) to 13 min (bands at 320 k-points) on 16 vCPUs, summing to 42 min.", "BoltzTraP2, band interpolation and Boltzmann transport (28 atoms, 26 bands, 559 irreducible k-points): 9 s on 4 vCPUs (AMD EPYC).", "Together these used 11 vCPU-hours."]}}